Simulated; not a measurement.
{"formula": "MgMnRh2", "space_group": "P4/mmm", "property": "magnetic ground state among collinear orders", "method": {"name": "r²SCAN", "program": "dft", "known_error": "On metals of V to Ni other than oxides and halides in our tests, it told rightly whether a magnet has a net moment or is an antiferromagnet in 82 of 96, made strong magnets' net moments 14% too large on average, and gave moments to 13 of 22 that have no magnetic order. Its competing phases and elements may have used any of our builds. Put on one zero, their energies agreed within 0.13 meV per atom in nine of ten, but about one magnetic run in fifty ended in another state."}, "notes": ["The moments are spins alone, and a site's is that within a sphere whose radius is about 0.4 of its atom's shortest bond.", "Plain r²SCAN's moments in the antiferromagnetic metals that we tested were about right where the measured ones are large, but 1 to 2 μB too high where those are about 2 μB or less. Plain r²SCAN also gives moments, small or large, to many metals that have no magnetic order."], "caution": "Some of these results are doubtful; see the notes after them.", "values": {"magnetic_order": "antiferromagnetic", "kind_of_order_is_decided_in_this_method": true, "net_moment_μB_per_formula_unit": 0.0, "site_moments_μB": {"Mn": [3.79, -3.79], "Rh": [0.18, -0.18]}, "list_of_orders": [{"order": "the ground state's order (spins opposed in half of the Mn–Mn pairs at 3.06 Å, half at 4.33 Å and all at 6.12 Å)", "energy_meV_per_magnetic_atom": -143}, {"order": "spins opposed in all of the Mn–Mn pairs at 3.06 Å, none at 4.33 Å and 1/3 at 6.12 Å", "energy_meV_per_magnetic_atom": -62}, {"order": "spins opposed in half of the Mn–Mn pairs at 3.06 Å, all at 4.33 Å and 1/3 at 6.12 Å", "energy_meV_per_magnetic_atom": -62}, {"order": "spins opposed in none of the Mn–Mn pairs at 3.06 Å, none at 4.33 Å and 1/3 at 6.12 Å", "energy_meV_per_magnetic_atom": -36}, {"order": "parallel spins", "energy_meV_per_magnetic_atom": 0}]}, "structure": {"cell": {"a": 3.051, "c": 6.135}, "sites": [["Mg", "1a", 0, 0, 0], ["Mn", "1b", 0, 0, 0.5], ["Rh", "2h", 0.5, 0.5, 0.2599]], "relaxed_in": "r²SCAN", "starting_structure": "a calculated one from the Open Quantum Materials Database"}, "ground_state": {"method": "r²SCAN", "program": "dft", "energy_above_hull_meV_per_atom": 0}, "notes_on_the_results": {"notes": ["By their coarse meshes of k-points, the list's energies can be several meV off.", "Spins are opposed in half of the Mn–Mn pairs at 3.05 Å and in half at 4.31 Å. The spins form (112) layers 1.8 Å apart, two up and two down.", "This is the lowest state found from seven collinear starts. The list's distances and energies, per Mn, are from rougher runs with fewer k-points, on the structure relaxed from parallel spins. With the two compared states relaxed and with the full k-points, this state lies 145 meV per Mn below parallel spins. The list leaves out further states, from −18.7 up.", "In its magnetic order, a distortion shifts atoms by up to 0.02 Å, which is averaged out in the structure that is given."]}}